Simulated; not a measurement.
{"film": "amorphous In–Ga–Zn oxide (In:Ga:Zn = 2:1:3)", "defect": "one H in an oxygen vacancy", "method": "Plane-wave PAW DFT in VASP 6.6.1, with the potentials In_d, Ga_d_GW, Zn, O and H, at 450 eV, in a periodic amorphous cell of about 72 metal atoms, made self-consistent at the one k-point (¼, ¼, ¼). Each run begins with a rough one in PBEsol, which in a charged cell gives a BRMIX warning, as it starts from neutral atoms. Every run is a single point at a structure that r²SCAN relaxed in our DFT code, in a cell that a learned potential had quenched. A defect's structure is a minimum from a search about one site. It needn't be the lowest there, nor its charge the stable one. The cell has one defect for about 100 O, and a uniform background cancels any charge. Its O are matched to the perfect film's by the least movement, which also names any vacant site, and a distance from the defect is from the nearest of that site and its H. r²SCAN and LAK are meta-GGAs, and HSE06 is a screened hybrid. A shift is a core electron's binding energy, as XPS sees it, less its element's mean in the perfect cell. An initial-state shift has no hole, and is that of the depth of r²SCAN's 1s level, for the metals too. A shift with the hole comes from the cost in total energy of taking an electron from one atom's O 1s, In 3d, Ga 2p or Zn 2p shell and out of the cell, while the valence electrons relax, without spin, and the atoms and the other core electrons are held. That cost less the 1s level's depth is set against its mean over eight O, or two atoms of that metal, drawn at random from the perfect cell, and the difference is added to the initial-state shift. A defect's cell is aligned with the perfect one on the levels of the half of the atoms that lie furthest from the defect. The atoms described are any hydroxyl's O, the nearest metal to any H on metal and, where electrons are trapped, the nearby metal or pair of metals whose spheres gain most s electrons in r²SCAN. Beside an H, those must also match the metals that hold the electrons in our DFT code. If that leaves no O or no metal, the most changed one is added, which is that within 4 Å whose 1s level the defect moves most, up or down. In, Ga and Zn count as bonded to O within 2.65, 2.35 and 2.5 Å, and to H within 2.45, 2.2 and 2.25, and H to O within 1.3.", "film's_making": "The film is modelled by 7 cubic, periodic and stoichiometric cells of 162 atoms, with no surface and no hydrogen of their own. A learned potential cooled each from a melt, at 10 K/ps from 1,900 to 700 K, at no pressure. 3 more of this film's cells were dropped for beginning to crystallise. r²SCAN relaxed the cells to zero pressure, though a cube keeps a shear stress of about 1 GPa, and aged them: it put a vacancy (neutral, and +2) or a proton at each O, or a hydride beside each metal atom, relaxed, undid that and relaxed again, and kept any form that was over 0.04 eV lower with no O–O or metal–metal bond. A wider search can still find lower ones. A sputtered or ALD film isn't made so, and its structure may differ.", "known_errors": "An initial-state shift can have the wrong sign beside a defect: in our first 450 or so defects, r²SCAN's hole added 0.4 to 1.0 eV at a hydroxyl, and took 0.3 to 1.0 eV from a metal with trapped electrons, 0.2 ± 0.1 from a hydride's metal and 0.1 ± 0.2 from an O beside a vacancy. Beside a charged defect that was alone, with no free carriers, the shifts would be roughly 0.2 eV higher for each positive charge and lower for each negative one, which can be 100% of them, and that isn't added. The few drawn atoms leave the zero of the shifts with a hole unsure by about 0.04 eV, or 8% of a shift of 0.5 eV. In five defects' cells, a cutoff of 600 eV or four k-points moved r²SCAN's shifts by at most 0.01 eV, or 2% of their mean size. Between gases, such shifts were within about 5% of those of PySCF with all electrons, though each metal had only two or three gases. No larger cell was tried, and no second code has repeated a film.", "lab_check": "Against hydroxyls' measured O 1s shifts in eight crystalline hydroxides and oxyhydroxides, r²SCAN's were 14% (0.16 eV) off on average, mostly too small, which passes our bar of 25%. LAK's and HSE06's were 12% off. In amorphous InGaZnO₄, ZnGa₂O₄ and ZnAl₂O₄, seven separations of O 1s from a metal's line, less the same in that metal's own oxide, were 92% (0.23 eV) off in r²SCAN, which misses that bar, though the sources themselves scatter by 0.1 to 0.3 eV. The shifts of metal–metal bonds in GaSe and InSe had the right sign and were 33% too small, but are too few for a test. No shift at a vacancy or a hydride was checked.", "series": "XPS shifts: single H atoms in oxygen vacancies in amorphous In–Ga–Zn oxide (In:Ga:Zn = 2:1:3)", "cell": {"name": "cell 6, site 136", "atoms_with_no_defect": "In24 Ga12 Zn36 O90", "side_Å": 12.56, "film's_density_g/cm³": 6.06}, "charge": "−1", "hydrogen_is": "H on metal", "metals_about_the_vacant_site_in_the_perfect_film": "InZn3", "atoms_within_4_Å_of_the_defect_or_described_below,_by_their_numbers_in_this_cell,_xyz_in_Å": "the vacant site: -0.16 -0.40 -0.01; H 161: 0.00 0.00 0.00; Zn 64: -1.26 1.22 -0.02; In 14: 1.41 -0.27 1.56; Zn 67: 0.34 -0.17 -2.11; Zn 48: -1.11 -2.59 -0.49; O 132: -1.00 -1.63 -2.25; O 154: 0.13 1.21 2.46; O 82: 1.28 1.58 -2.09; O 107: 1.88 -2.24 1.12; O 83: 2.16 -1.06 -1.83; O 109: -1.78 1.54 -1.94; Zn 37: 1.86 -2.73 -0.74; O 155: -2.90 0.95 0.94; O 144: -0.72 3.10 0.27; O 127: 3.02 0.81 0.74; Zn 45: -3.08 -0.95 1.29; O 143: -0.13 -1.41 3.09; In 22: 3.14 0.93 -1.36; Ga 30: -1.65 -2.43 2.51; O 148: 0.31 -3.79 -1.14; Zn 59: -0.56 3.11 -1.79; O 96: -1.17 -3.68 1.21; O 90: -3.11 -2.65 -0.33; Ga 28: 0.08 3.09 2.31; Ga 33: -0.59 0.22 3.90", "about_this_form": ["A wider search in r²SCAN has since found a lower form at this site and charge.", "In r²SCAN this form's highest filled level lies over the conduction edge or within 0.3 eV of it, so in a larger cell the band may take its electrons.", "Its H is bonded as at charge +1, and metals nearby trap the two further electrons. Except in Ga-rich films with no In, such forms nearly always lie over their site's form at +1 in HSE06, even with the Fermi level at the conduction edge."], "atoms": [{"line": "O 1s of atom 132", "is": "the most changed O within 4 Å", "neighbours_(and_how_many_O_each_metal_has)": "Zn at 1.99 Å (4 O), Zn at 2.00 Å (4 O), In at 2.33 Å (6 O), In at 2.42 Å (6 O), In at 2.58 Å (6 O)", "from_the_defect_Å": 2.69, "in_the_perfect_film": "Zn at 2.09 Å (5 O), Zn at 2.17 Å (5 O), In at 2.21 Å (6 O), In at 2.25 Å (6 O), In at 2.38 Å (6 O)", "moved_from_there_Å": 0.18, "initial-state_shift_in_r²SCAN_eV": -0.06, "of_which_the_change_from_the_perfect_film_eV": 0.34, "shift_with_the_hole_eV": {"r²SCAN": -0.35, "LAK": -0.35, "HSE06": -0.38}}, {"line": "Zn 2p of atom 64", "is": "the nearest metal to an H on metal", "neighbours": "O at 1.92, 1.98 and 2.01 Å; H at 1.75 Å; nearest metal Zn at 2.68 Å", "from_the_defect_Å": 1.75, "in_the_perfect_film": "O at 1.92, 1.98, 1.98 and 2.05 Å; nearest metal Zn at 2.67 Å", "moved_from_there_Å": 0.04, "initial-state_shift_in_r²SCAN_eV": 0.39, "of_which_the_change_from_the_perfect_film_eV": 0.81, "shift_with_the_hole_eV": {"r²SCAN": 0.01, "LAK": -0.05, "HSE06": 0.0}}, {"line": "Zn 2p of atom 45", "is": "a metal with a share of the trapped electrons", "neighbours": "O at 1.94, 1.97 and 2.35 Å; nearest metal Ga at 2.39 Å", "from_the_defect_Å": 3.24, "in_the_perfect_film": "O at 1.92, 1.98, 2.04 and 2.32 Å; nearest metal Zn at 2.83 Å", "moved_from_there_Å": 1.05, "s_electrons_gained_in_r²SCAN": 0.12, "initial-state_shift_in_r²SCAN_eV": 0.64, "of_which_the_change_from_the_perfect_film_eV": 0.17, "shift_with_the_hole_eV": {"r²SCAN": -0.08, "LAK": -0.17, "HSE06": -0.16}}, {"line": "Ga 2p of atom 30", "is": "a metal with a share of the trapped electrons", "neighbours": "O at 1.87, 1.88 and 1.92 Å; nearest metal Zn at 2.39 Å", "from_the_defect_Å": 3.56, "in_the_perfect_film": "O at 1.80, 1.84, 1.84 and 1.89 Å; nearest metal In at 2.91 Å", "moved_from_there_Å": 1.1, "s_electrons_gained_in_r²SCAN": 0.11, "initial-state_shift_in_r²SCAN_eV": -0.09, "of_which_the_change_from_the_perfect_film_eV": 0.05, "shift_with_the_hole_eV": {"r²SCAN": -0.65, "LAK": -0.74, "HSE06": -0.73}}], "other_atoms_within_4_Å": {"columns": "the atom (and its neighbours), its distance from the defect in Å, its initial-state shift in r²SCAN, and the change in that from the perfect film, in eV", "rows": ["In 14 (5 O and 1 H, was 6 O) 2.12 0.55 0.47", "Zn 67 (4 O and 1 H, was 5 O) 2.15 0.41 0.46", "Zn 48 (4 O, was 5 O) 2.43 0.34 0.57", "O 154 (InGa2) 2.74 0.42 0.15", "O 82 (In2Zn2) 2.92 -0.21 0.14", "O 107 (InZn2) 2.98 0.01 0.25", "O 83 (InGaZn2) 3.02 0.53 0.09", "O 109 (InZn3) 3.05 -0.15 0.15", "Zn 37 (4 O) 3.17 -0.20 0.11", "O 155 (Zn4) 3.19 0.08 0.23", "O 144 (InGaZn2) 3.19 -0.69 0.00", "O 127 (In2Zn2) 3.21 0.45 0.09", "O 143 (In2Ga2) 3.26 0.87 0.21", "In 22 (5 O) 3.55 0.38 0.16", "O 148 (InZn3) 3.61 -0.45 0.15", "Zn 59 (5 O) 3.63 -0.42 0.09", "O 96 (InGaZn2) 3.64 0.13 0.02", "O 90 (In2Zn2) 3.72 -0.09 -0.25", "Ga 28 (5 O) 3.86 -0.09 0.11", "Ga 33 (4 O) 3.95 0.32 0.20"]}, "initial-state_shifts_in_r²SCAN_of_the_cell's_89_O": {"mean_change_from_the_perfect_film_of_the_13_within_4_Å_eV": 0.12, "greatest_eV": {"here": 0.87, "at_the_same_sites_in_the_perfect_film": 0.96}, "number_over_+0.8_eV": {"here": 2, "at_the_same_sites_in_the_perfect_film": 1}}, "rough_addition_to_the_shifts_beside_the_defect_if_it_were_alone,_with_no_background_or_free_carriers,_as_a_point_charge_in_the_film's_calculated_static_permittivity_eV": -0.19, "mean_seconds_for_one_hole_on_16_vCPUs,_with_the_last_two_starting_from_r²SCAN's_orbitals": {"the start in PBEsol": 232, "r²SCAN": 434, "LAK": 523, "HSE06": 2568}, "run_times": ["r²SCAN ground state, with core levels and field gradients, in VASP, 2 runs (162 atoms): 612 to 668 s each on 16 vCPUs (AMD EPYC, Intel Xeon).", "single points with a core hole in r²SCAN, then LAK, then HSE06, in VASP, 4 runs (162 atoms): 2,507 to 5,070 s each on 16 vCPUs (AMD EPYC, Intel Xeon).", "LAK ground state, with core levels and field gradients, in VASP (162 atoms): 745 s on 16 vCPUs (AMD EPYC).", "HSE06 ground state, with core levels and field gradients, in VASP (162 atoms): 2,816 s on 16 vCPUs (Intel Xeon)."]}